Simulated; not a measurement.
{"formula": "LuIr2", "space_group": "Fd-3m", "property": "relaxed structure and ground state", "method": {"name": "PBEsol", "program": "dft", "in_general": "The crystal is relaxed with density functional theory in a plane-wave PAW code, using PBEsol, a GGA functional, with spin. DFT starts from a learned potential's guess (PET-MAD or PET-OMat) where that lies near the starting structure, and from the starting structure too where the guess goes far. A few collinear magnetic orders are tried wherever a moment survives, and the relaxation keeps the starting symmetry unless such an order lowers it. All this is at 0 K, for perfectly ordered crystals, without zero-point energy, spin–orbit coupling, a Hubbard U or long-range dispersion forces."}, "values": {"volume_Å3_per_atom": 17.06, "density_g_per_cm3": 18.15, "formation_energy_eV_per_atom": -0.777, "band_gap_eV": 0.0, "magnetic_order": "none"}, "structure": {"origin_choice": 2, "cell": {"a": 7.425}, "sites": [["Lu", "8a", 0.125, 0.125, 0.125], ["Ir", "16d", 0.5, 0.5, 0.5]], "relaxed_in": "PBEsol", "starting_structure": "a measured one from the Crystallography Open Database", "before_relaxation": {"space_group": "Fd-3m", "origin_choice": 2, "cell": {"a": 7.453}, "sites": [["Lu", "8a", 0.125, 0.125, 0.125], ["Ir", "16d", 0.5, 0.5, 0.5]]}}, "measured": ["Measured at an unlisted temperature: a = 7.453 Å (Takano et al., Solid State Communications 61, 611, 1987; COD 1522985). The relaxed volume is 1.1% smaller."], "notes_on_the_results": {"notes": ["Relaxed LuIr₂: space group Fd-3m, 6 atoms in the primitive cell, 17.06 Å³ per atom, 18.15 g/cm³", "Neighbours: Lu has 12 Ir at 3.08 Å and 4 Lu at 3.22 Å. Ir has 6 Ir at 2.63 Å and 6 Lu at 3.08 Å [icosahedron].", "Formation energy: −0.777 eV per atom, from hcp Lu (space group P6_3/mmc) and fcc Ir (space group Fm-3m).", "Magnetism: no moments. No lower state came from starting with parallel spins.", "Band gap (PBEsol): none, so it is a metal. The density of states at the Fermi level, averaged over about 0.1 eV, is 0.58 per eV per atom."]}, "run_times": {"this_calculation": ["PBEsol single point, 5 runs (6 atoms): from 3 s (5×5×5 k-mesh, spin-polarised) to 4 s (1,024 k-points) on 4 vCPUs (AMD EPYC), summing to 16 s.", "PBEsol relaxation (6 atoms, 7×7×7 k-mesh, 5 steps): 4 s on 4 vCPUs (AMD EPYC).", "PBEsol single point with band energies (6 atoms, 432 k-points, bands at 83 k-points): 5 s on 4 vCPUs (AMD EPYC).", "Together these used 1.7 vCPU-minutes."]}}